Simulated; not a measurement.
{"formula": "K3NaTh2O6", "space_group": "C2/c", "property": "point defect", "of": {"defect": "F on O's site", "site": ["O", "8f", 0.151, 0.2671, 0.6521]}, "method": {"name": "HSE06 supercell at one k-point, with the atoms held where r²SCAN left them after a search in PBEsol, and corrected for its size", "program": "VASP 6.6.1, with our DFT code for the band gap and the permittivities, and pydefect 0.10.1 for the correction"}, "notes": ["Only the nearest neighbours are listed, so longer bonds may be left out.", "The remaining notes are on the crystal's structure and ground state.", "The gap in r²SCAN is typically 20 to 30% too narrow, by our tests.", "With spin–orbit coupling a gap in r²SCAN is usually too narrow, so it needn't be nearer the real one than the gap without."], "caution": "Some of these results are doubtful; see the notes after them.", "values": {"host_band_gap_eV": 5.26, "stable_charges": [1, 0], "further_charges_may_be_stable": true, "transition_levels": [{"charges": "+1/0", "above_valence_band_eV": null, "below_conduction_band_eV": null}]}, "structure": {"cell": {"a": 6.292, "b": 10.904, "c": 12.613, "beta": 99.54}, "sites": [["K", "4c", 0.25, 0.25, 0], ["K", "8f", 0.2326, 0.0776, 0.4998], ["Na", "4e", 0, 0.9164, 0.25], ["Th", "4e", 0, 0.2506, 0.25], ["Th", "4e", 0, 0.5833, 0.25], ["O", "8f", 0.0991, 0.4166, 0.1517], ["O", "8f", 0.151, 0.2671, 0.6521], ["O", "8f", 0.1503, 0.0995, 0.1527]], "relaxed_in": "r²SCAN", "starting_structure": "a measured one from the Crystallography Open Database"}, "ground_state": {"method": "r²SCAN", "program": "our DFT code", "energy_above_hull_meV_per_atom": 3, "magnetic_order": "none"}, "notes_on_the_results": {"notes": ["Charges from +1 to −1 were calculated, in a supercell of 72 atoms whose images lie 10.9 Å apart. There, at one mean-value k-point, away from Γ, VASP relaxed 13 defect structures with PBEsol, and then, with r²SCAN, the best at each charge that the defect held. A relaxation stops, often at its first step in the second functional, once it is predicted to gain under 4 meV more in the first or 8 meV in the second, and that gain is counted. One that runs out of steps may have up to 50 meV left. The size correction (after Kumagai and Oba) uses a static permittivity of 8.9 to 14.8 by axis. Of three sites it is on the one that is lowest at a charge of +1, by 0.00 and 0.05 eV in PBEsol. Its other charges were started only there, and on another site its levels may differ.", "VASP then ran HSE06 on three of the defect's structures and on the perfect cell, with the atoms held. Those are the states that were stable in r²SCAN or might become so, and the hybrid hasn't tested any other charge. The valence-band top is the perfect cell's highest level, moved by r²SCAN's step from its k-point to the true top, and the gap of 5.3 eV is HSE06's by our DFT code. These values leave out spin–orbit coupling, which narrows the ground state's gap by 0.22 eV.", "As the Fermi level rises through the gap, the defect's charge goes from +1 to 0. (+1/0) isn't settled: at a charge of 0, the search for a trapped electron found only one that has at most a quarter of its orbital on any one atom, and whose depth this method can't give. Such a carrier can still be a small polaron that one atom shares with its neighbours. By r²SCAN or r²SCAN+rVV10, with the self-interaction taken out, most that we examined had over two thirds of their orbital on seven atoms. It isn't known whether the defect can turn negative.", "Counting from the valence-band top, the study from r²SCAN's energies, in the same gap, has (+1/0) not settled.", "At a charge of +1, it has 2 Th at 2.56 Å, 1 Na at 2.69 Å, 3 K at 2.80 to 2.88 Å and 1 O at 3.06 Å, where O had 2 Th at 2.34 Å, 1 Na at 2.61 Å, 3 K at 2.75 to 2.92 Å and 1 O at 2.95 Å.", "At a charge of −1 the extra electrons spread widely from each of the search's usual starting structures that settled in PBEsol, whose conduction band lies too low. So four distorted starting structures were relaxed again at a k-point where that band lies 0.40 eV higher. The lowest structure that kept those electrons localised was relaxed in r²SCAN at the usual k-point, and kept them there too.", "These further numbers aren't settled. By HSE06's own states, at +1, 0 and −1, (+1/0) lies 0.17 eV inside the conduction band. The energy of an electron in a wide orbital depends on the cell. At its one k-point, the perfect crystal's lowest empty level lies 0.56 eV above the conduction-band bottom, and the electron gains up to 0.10 eV by exchange with itself.", "HSE06 often makes so wide a gap too narrow, by a few tenths of an eV or, in the widest, by over 2 eV, so levels may lie further from one edge or both than is given, and one just inside the true gap may be missed."], "on_the_method": {"known_error": "Twenty donors' levels were 0.13 eV from measured ones on average, but the eight deeper than 0.1 eV were 0.3 off and the worst 1.2."}}, "run_times": {"this_property": ["Our DFT code, r²SCAN single point (24 atoms, 30 k-points): 11 s on 4 vCPUs (AMD EPYC).", "Our DFT code, HSE06 single point with band energies (24 atoms, 12 k-points, bands at 1 k-point): 1.8 min on 16 vCPUs (Intel Xeon).", "Our DFT code, r²SCAN single point with band energies (24 atoms, 50 k-points, bands at 4 k-points): 15 s on 16 vCPUs (Intel Xeon).", "Our DFT code, r²SCAN DFPT Γ-point phonons, permittivity and Born charges with their ground state (24 atoms, 30 k-points, further k-points of its own for the field's response): 64 s on 16 vCPUs (AMD EPYC).", "pydefect, finite-size charge corrections, 21 runs: 2 to 4 s each on 4 vCPUs (AMD EPYC), summing to 53 s.", "Its runs, timed or not, include those on the perfect crystal, and the semilocal search for the defect's structures."]}}